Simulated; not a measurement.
{"series": "Guests making the same hops into vacancies of amorphous NbN, in which only the guest changes", "guest": "K", "host": "amorphous NbN", "what": "One K atom on a site of Nb, hopping into a vacancy of that site's element beside it. A real glass needn't diffuse by vacancies, which can close up, above all when it's warm.", "method": "Plane-wave PAW DFT in our DFT code, in neutral cells at the host's own lattice, with a Gaussian smearing of 0.1 eV and no vibrational terms. r²SCAN relaxed the atoms to about 0.025 eV/Å, and ran climbing-image elastic bands to 0.06, at the one k-point (¼, ¼, ¼) and without the program's default test that a top has only one unstable direction. Its energies are single points with a search for lower electronic states, on a shifted 2×2×2 mesh, with a smooth cutoff centred on 510 eV, and are extrapolated to no smearing. PBEsol and RPBE have the same structures, scaled to the host's volume in that functional, with no relaxation or search of their own, so a very low barrier can come out negative. They start from r²SCAN's state, or for a foreign guest from V to Ni afresh, with a moment on it.", "search": "The learned potential PET-MAD-S 1.6 tried 24 random vacancies, each with up to three of its nearest like atoms. 23 stayed open at both ends of a hop with a barrier, and each took its easiest such hop. r²SCAN ran 12 of them for the host's own atom, and these are among those that it confirmed. So they aren't a fair sample of all its sites, and probably favour that atom over a guest. A guest starts from that atom's band. The potential also relaxed three bowed paths for it, and r²SCAN ran the lowest that went another way, if that was about as low. Other neighbours' hops, and the vacancy's way back round the guest, weren't tried.", "definitions": "The substitution energy is that of exchanging a host atom for the guest, with both elements as reservoirs. It and the binding count from any lower state to which the host relaxed once its atom was put back (host_settled_by_eV). A vacancy's formation energy is against its own element too. The binding is positive where the guest makes the vacancy cheaper to form. The barrier is the path's top over its start. The activation over the host's own atom is the guest's barrier, less that atom's on the same hop and less the binding. An element's reference is its crystal, relaxed in each functional: body-centred cubic K; body-centred cubic Nb. A rate is (kT/h) exp(−barrier/kT), with that prefactor assumed, for a guest that is already at the start. It ignores the hop back, and so is no rate of diffusion. Neighbours lie within 0.45 Å of the sum of the two covalent radii. Charges and volumes are Bader's, and are null where the program warned of unstable basins at or beside the guest, and for Be, whose charges proved erratic. Moments are Hirshfeld's, and in a host that is otherwise no magnet a small one on the cell alone may be an artefact. atoms_near lists those within 3.6 Å of the guest, by their x, y and z from it in Å. band is at the one k-point, and gives each image's distance of the guest from its start in Å, and its energy in eV. Of the other bands, an unfinished one was usually stopped as too high, so its top is no saddle, and one to no well ends under 0.05 eV below its top. band's_warnings are the program's own codes. estimated_change_at_a_relaxed_volume_eV comes from the pressures and the bulk modulus, and isn't included in any value.", "lab_check": "This sort of host hasn't been checked. In metallic glasses, changes between guests in the main method's mean activation over the host's own atom missed those in measured activation energies of diffusion by 105% of their size.", "known_errors": "Sites differ, and one guest's barriers in one host scatter by a median 60% of their mean. A missed path leaves a barrier too high. Twice as many bowed paths from another seed moved 48 barriers by a mean of 0.000 eV (0.0% of their mean size). Going from the one k-point to the mesh moved 1309 barriers of voids and vacancies by a mean of 0.05 eV (5% of their mean size), and a 3×3×3 mesh then moved 16 voids' barriers by a mean of 0.02 eV (1% of their mean size). VASP's r²SCAN, on the same structures, differed from 23 barriers by a mean of 0.005 eV (0.5% of their mean size). The test of a top's order left 13 voids' barriers unchanged, 12 of them in metallic glasses. Three more, in trial cells of nitrides, gave no comparison, as the repeat found a lower start. No larger cell was tried.", "the_host": {"cells": "3 periodic cells with no surface, chosen from four or five for a low energy and no strong Bragg peak, though so small a cell can be partly ordered or demixed. Learned potentials quenched them from the melt (NEP89, under 1 GPa, at about 100 K/ps; PET-MAD-S 1.6 at about 200 K/ps), with springs to keep hot anions from pairing. The learned PET-MAD-S 1.6 annealed each briefly and kept whichever of 500 or more local disturbances, swaps of unlike atoms among them, lowered it, and r²SCAN relaxed it to about zero stress. Such a glass can still settle further, and a deposited film can be more porous, less pure or crystalline.", "atoms_in_a_cell": {"N": 56, "Nb": 56}, "in_r²SCAN_without_spin": {"density_g_cm3": 7.47, "one_cell's_rough_bulk_modulus_GPa": 240, "states_at_the_Fermi_level_per_eV_and_atom": 0.36, "mean_Bader_charges_e": {"N": -1.64, "Nb": 1.64}}}, "over_the_hops": {"on_Nb_sites": {"substitution_energy_eV": {"count": 4, "mean": {"r²SCAN": 3.6, "PBEsol": 3.91, "RPBE": 3.77}, "r²SCAN's_range": [2.46, 4.34], "r²SCAN's_standard_error": 0.41, "methods'_agreement_beyond_0.05_eV": {"on_each_member's_sign": {"agree": 4, "disagree": 0}, "on_each_pair's_order": {"agree": 6, "disagree": 0}}}, "binding_to_the_vacancy_eV": {"count": 2, "mean": {"r²SCAN": 0.62, "PBEsol": 0.74, "RPBE": 0.61}, "r²SCAN's_range": [-0.02, 1.26], "r²SCAN's_standard_error": 0.64, "methods'_agreement_beyond_0.05_eV": {"on_each_member's_sign": {"agree": 1, "disagree": 1}, "on_each_pair's_order": {"agree": 1, "disagree": 0}}}, "barrier_eV": {"count": 1, "mean": {"r²SCAN": 0.56, "PBEsol": 0.53, "RPBE": 0.46}, "methods'_agreement_beyond_0.05_eV": {"on_each_member's_sign": {"agree": 1, "disagree": 0}}}, "activation_over_the_host's_own_atom_eV": {"count": 1, "mean": {"r²SCAN": -1.84, "PBEsol": -2.11, "RPBE": -1.68}, "methods'_agreement_beyond_0.05_eV": {"on_each_member's_sign": {"agree": 1, "disagree": 0}}}}}, "hops": [{"hop": 1, "cell": 1, "between_sites_of": "Nb", "no_barrier": "From both sites the guest relaxed to within 1 Å of one place, so it makes no hop between them.", "no_binding": "The guest's places with and without the vacancy are 1.3 Å apart, so the difference between two sites might count as binding.", "doubts": ["At the start, the guest lies over 1 Å from its place in the hop of the host's own atom."], "substitution_energy_eV": {"r²SCAN": 4.34, "PBEsol": 4.5, "RPBE": 4.57}, "barrier_of_the_host's_own_atom_eV": {"r²SCAN": 2.01, "PBEsol": 2.09, "RPBE": 2.08}, "vacancy's_formation_energy_with_no_guest_eV": {"r²SCAN": 2.14, "PBEsol": 2.45, "RPBE": 1.7}, "in_r²SCAN": {"with_no_vacancy": {"distance_from_the_site_Å": 0.2, "neighbours": {"N": {"count": 6, "shortest_Å": 2.41, "mean_Å": 2.53}, "Nb": {"count": 11, "shortest_Å": 2.95, "mean_Å": 3.18}}, "charge_e": 0.61, "volume_Å³": 12.6, "moment_μB": 0.0}, "at_the_start": {"neighbours": {"N": {"count": 8, "shortest_Å": 2.28, "mean_Å": 2.73}, "Nb": {"count": 12, "shortest_Å": 3.02, "mean_Å": 3.53}}, "charge_e": 0.73, "volume_Å³": 14.5, "moment_μB": 0.0, "atoms_near": "N -0.17 1.17 1.95; N -0.39 -2.31 -0.67; N 1.46 0.29 -2.15; N -1.64 2.12 -0.59; N 1.26 2.44 -0.52; N -1.97 -0.40 -2.17; N -2.00 -1.03 1.96; Nb 1.43 -2.65 0.23; Nb -0.28 1.93 -2.33; N 2.81 -1.13 0.11; Nb 0.03 -1.07 -2.86; Nb -0.25 2.94 0.87; Nb -1.44 -2.82 1.14; N 2.96 1.12 1.71"}}}, {"hop": 2, "cell": 1, "between_sites_of": "Nb", "no_barrier": "The guest hardly rests at its start, as its path rises by under 0.05 eV, on the band or in the single points.", "no_binding": "The pair falls from its start with hardly any barrier, so that is no resting place.", "substitution_energy_eV": {"r²SCAN": 3.98, "PBEsol": 4.33, "RPBE": 4.23}, "barrier_of_the_host's_own_atom_eV": {"r²SCAN": 0.76, "PBEsol": 0.9, "RPBE": 0.91}, "vacancy's_formation_energy_with_no_guest_eV": {"r²SCAN": 1.62, "PBEsol": 2.1, "RPBE": 1.29}, "in_r²SCAN": {"with_no_vacancy": {"distance_from_the_site_Å": 0.1, "neighbours": {"N": {"count": 6, "shortest_Å": 2.28, "mean_Å": 2.49}, "Nb": {"count": 11, "shortest_Å": 2.92, "mean_Å": 3.19}}, "charge_e": 0.6, "volume_Å³": 12.5, "moment_μB": 0.0}, "at_the_start": {"neighbours": {"N": {"count": 6, "shortest_Å": 2.3, "mean_Å": 2.51}, "Nb": {"count": 13, "shortest_Å": 2.87, "mean_Å": 3.46}}, "charge_e": 0.69, "volume_Å³": 13.8, "moment_μB": 0.0, "atoms_near": "N -1.11 -1.25 -1.58; N -1.54 -0.97 1.50; N 1.50 1.87 -0.33; N -0.99 2.03 1.21; N 2.43 -0.49 1.05; N 1.94 -0.73 -1.73; Nb 1.12 1.18 -2.36; Nb 1.91 1.55 1.82; Nb -0.98 0.65 2.83; Nb -2.33 -2.12 -0.18; Nb 3.26 0.64 -0.56; N -0.63 2.51 -2.18; Nb 0.37 -2.62 -2.16; Nb -0.09 3.39 -0.33; Nb 1.62 -1.42 2.69; Nb 2.70 -2.23 -0.18"}}}, {"hop": 3, "cell": 2, "between_sites_of": "Nb", "barrier_eV": {"r²SCAN": 0.56, "PBEsol": 0.53, "RPBE": 0.46}, "end_over_start_eV": {"r²SCAN": -0.28, "PBEsol": -0.32, "RPBE": -0.23}, "substitution_energy_eV": {"r²SCAN": 2.46, "PBEsol": 2.8, "RPBE": 2.44}, "binding_to_the_vacancy_eV": {"r²SCAN": -0.02, "PBEsol": 0.06, "RPBE": -0.13}, "activation_over_the_host's_own_atom_eV": {"r²SCAN": -1.84, "PBEsol": -2.11, "RPBE": -1.68}, "barrier_of_the_host's_own_atom_eV": {"r²SCAN": 2.43, "PBEsol": 2.58, "RPBE": 2.27}, "vacancy's_formation_energy_with_no_guest_eV": {"r²SCAN": 0.37, "PBEsol": 0.47, "RPBE": -0.12}, "log10_of_the_hop's_rate_per_s": {"100 °C": {"r²SCAN": 5.3, "PBEsol": 5.7, "RPBE": 6.6, "spread": 1.3}, "400 °C": {"r²SCAN": 8.9, "PBEsol": 9.2, "RPBE": 9.7, "spread": 0.8}}, "host_settled_by_eV": {"r²SCAN": 0.27}, "in_r²SCAN": {"with_no_vacancy": {"distance_from_the_site_Å": 0.1, "neighbours": {"N": {"count": 6, "shortest_Å": 2.44, "mean_Å": 2.53}, "Nb": {"count": 14, "shortest_Å": 3.11, "mean_Å": 3.43}}, "charge_e": 0.69, "volume_Å³": 13.7, "moment_μB": 0.0}, "at_the_start": {"neighbours": {"N": {"count": 6, "shortest_Å": 2.4, "mean_Å": 2.54}, "Nb": {"count": 12, "shortest_Å": 3.17, "mean_Å": 3.41}}, "charge_e": 0.7, "volume_Å³": 14.3, "moment_μB": 0.0, "atoms_near": "N -1.64 1.14 1.34; N 1.78 1.28 -1.03; N -1.99 -1.08 -1.04; N 0.77 -2.37 -0.40; N 1.63 0.18 1.93; N -1.00 -1.89 1.92; Nb -0.74 -2.59 -1.66; Nb 2.52 1.82 0.83; Nb 0.13 1.60 2.79; Nb -3.16 0.68 -0.16; Nb 2.57 -1.69 1.23; Nb -1.90 0.10 -2.76; Nb 0.91 1.11 -3.10; N -2.25 1.89 -1.78; Nb 0.57 -1.25 3.20; Nb 3.33 -0.09 -1.28"}, "at_the_top": {"neighbours": {"N": {"count": 5, "shortest_Å": 2.31, "mean_Å": 2.59}, "Nb": {"count": 13, "shortest_Å": 3.05, "mean_Å": 3.59}}, "charge_e": 0.72, "volume_Å³": 15.3, "moment_μB": 0.0, "atoms_near": "N 2.16 0.17 -0.78; N -1.50 0.01 1.76; N -2.08 0.84 -1.46; N -1.68 -2.06 -0.64; N 1.73 -0.89 2.19; Nb -3.02 -0.43 0.17; Nb 1.18 0.02 -2.86; Nb 2.78 0.67 1.20; Nb -1.71 -0.96 -2.43; Nb 0.31 0.51 3.14; N 1.43 2.08 2.03; N 0.91 2.15 -2.37; N 1.06 -3.25 0.04; N -1.42 3.02 1.01"}, "moving_most_across_the_top": "the guest", "at_the_end": {"neighbours": {"N": {"count": 7, "shortest_Å": 2.45, "mean_Å": 2.64}, "Nb": {"count": 13, "shortest_Å": 3.02, "mean_Å": 3.4}}, "charge_e": 0.71, "volume_Å³": 14.1, "moment_μB": 0.0}, "jump_Å": 2.63, "neighbours_left_behind": 11, "other_atoms_that_moved_over_1_Å": [], "band": [[0.0, 0.0], [0.2, 0.07], [0.7, 0.36], [1.1, 0.56], [1.5, 0.44], [1.8, 0.19], [2.1, -0.06], [2.4, -0.23], [2.6, -0.27]], "moved_with_spin": false, "rise_in_the_cell's_pressure_from_start_to_top_GPa": -0.02, "estimated_change_at_a_relaxed_volume_eV": {"barrier": 0.0}}}, {"hop": 4, "cell": 3, "between_sites_of": "Nb", "no_barrier": "From both sites the guest relaxed to within 1 Å of one place, so it makes no hop between them.", "doubts": ["Some of these results are doubtful; see the notes after them."], "substitution_energy_eV": {"r²SCAN": 3.6, "PBEsol": 4.0, "RPBE": 3.84}, "binding_to_the_vacancy_eV": {"r²SCAN": 1.26, "PBEsol": 1.41, "RPBE": 1.35}, "barrier_of_the_host's_own_atom_eV": {"r²SCAN": 0.47, "PBEsol": 0.57, "RPBE": 0.51}, "vacancy's_formation_energy_with_no_guest_eV": {"r²SCAN": 1.53, "PBEsol": 1.88, "RPBE": 1.11}, "in_r²SCAN": {"with_no_vacancy": {"distance_from_the_site_Å": 0.3, "neighbours": {"N": {"count": 5, "shortest_Å": 2.39, "mean_Å": 2.5}, "Nb": {"count": 10, "shortest_Å": 2.77, "mean_Å": 3.25}}, "charge_e": 0.6, "volume_Å³": 13.4, "moment_μB": 0.0}, "at_the_start": {"neighbours": {"N": {"count": 6, "shortest_Å": 2.42, "mean_Å": 2.68}, "Nb": {"count": 12, "shortest_Å": 2.99, "mean_Å": 3.52}}, "charge_e": 0.7, "volume_Å³": 15.2, "moment_μB": 0.0, "atoms_near": "N 0.81 -1.52 1.69; N 0.85 -0.71 -2.22; N -0.94 1.18 2.07; N 1.53 2.05 0.82; N -2.60 0.96 -0.14; Nb -1.79 1.25 -2.04; Nb 0.42 -0.11 2.96; Nb -0.83 -1.79 -2.41; N -2.00 -1.92 1.50; Nb 0.46 3.23 -0.47; Nb 1.53 1.59 -2.77; Nb -3.36 -0.47 1.11"}}, "notes_on_the_results": {"doubts": ["At the start, a host atom lies over 1 Å from its place in the hop of the host's own atom."]}}], "run_times": ["r²SCAN relaxations and elastic bands in our DFT code, for a hop into a vacancy, 3 runs (111 atoms): 34 to 56 s each on one H200.", "searches for lower electronic states, and single points in r²SCAN, PBEsol and RPBE, in our DFT code, 7 runs (111 to 112 atoms): 28 to 86 s each on one H200.", "a search for paths on the learned potential PET-MAD-S 1.6, 4 runs (111 atoms): 53 to 430 s each on 4 vCPUs (Intel Xeon).", "r²SCAN relaxations and elastic bands in our DFT code, for a hop into a vacancy, 5 runs (111 atoms): 17 to 52 s each on one H100.", "searches for lower electronic states, and single points in r²SCAN, PBEsol and RPBE, in our DFT code, 9 runs (111 to 112 atoms): 26 to 73 s each on one H100.", "r²SCAN relaxations in our DFT code, of a guest on the host's site, 4 runs (112 atoms): 134 to 264 s each on 8 vCPUs (AMD EPYC).", "r²SCAN relaxation of an element's crystal in our DFT code, 2 runs (1 atoms): 8 to 9 s each on 8 vCPUs (AMD EPYC).", "PBEsol relaxation of an element's crystal in our DFT code, 2 runs (1 atoms): 7 s each on 8 vCPUs (AMD EPYC).", "RPBE relaxation of an element's crystal in our DFT code, 2 runs (1 atoms): 6 to 8 s each on 8 vCPUs (AMD EPYC)."]}